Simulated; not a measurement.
{"formula": "BaSi4O9", "space_group": "P321", "property": "pair of antisites", "of": {"defect": "Ba and Si on each other's sites", "ends_as": "another defect, in which an exchanged atom lies far from the site that it was given", "charge": 0}, "method": {"name": "r²SCAN supercell, relaxed in a fixed cell", "program": "dft", "known_error": "It wasn't checked against measurement; in seven tests a larger cell changed it by up to 0.34 eV, and may change it by more where the two atoms aren't neighbours or leave their sites."}, "notes": ["Two nearby atoms of unlike elements, from among Ba and Si, were exchanged in a supercell of 126 atoms that repeats every 11.3 Å, and all atoms were relaxed in the fixed cell.", "Only the neutral defect was calculated, though in a crystal with a gap a charged one may cost less.", "An element's sites are numbered in the order in which the structure lists them.", "The remaining notes are on the crystal's structure and ground state.", "The measured crystal that matches it was made under high pressure, and may be only metastable at normal pressure.", "A real form can lie above another if it is made at high pressure or temperature. DFT can also misrank two forms, as r²SCAN puts rutile above anatase, and hcp Co above bcc.", "The gap in r²SCAN is typically 20 to 30% too narrow, by our tests."], "caution": "Some of these results are doubtful; see the notes after them.", "values": {"energy_to_exchange_two_nearby_atoms_eV": 7.14}, "structure": {"cell": {"a": 11.266, "c": 4.487}, "sites": [["Ba", "3e", 0.3343, 0, 0], ["Si", "1a", 0, 0, 0], ["Si", "2d", "1/3", "2/3", 0.9032], ["Si", "3f", 0.8188, 0, 0.5], ["Si", "6g", 0.1477, 0.6649, 0.4125], ["O", "3f", 0.5289, 0, 0.5], ["O", "6g", 0.0713, 0.1491, 0.7657], ["O", "6g", 0.1114, 0.7863, 0.33], ["O", "6g", 0.186, 0.6018, 0.1308], ["O", "6g", 0.2586, 0.7406, 0.6759]], "relaxed_in": "r²SCAN", "starting_structure": "a measured one from the Crystallography Open Database"}, "ground_state": {"method": "r²SCAN", "program": "dft", "energy_above_hull_meV_per_atom": 30, "magnetic_order": "none"}, "notes_on_the_results": {"notes": ["The cheapest pair is Ba–Si3 (3.96 Å), whose exchange takes 7.14 eV.", "The exchanged Si ends 1.5 Å and the exchanged Ba ends 1.2 Å from the site that it was given, so the energy is that of what the swap turns into, and not of a plain pair of antisites. The distances that shorten by 0.4 Å or more, to under 3.6 Å, are 1 O–Si from 2.79 to 1.53 Å, 1 O–Si from 3.14 to 1.65 Å, 3 O–Si from 2.74 to 1.74 Å, 1 O–Si from 2.91 to 1.77 Å, 1 Ba–Si from 3.76 to 3.36 Å, 1 Ba–O from 4.01 to 2.92 Å and 25 more, which may include new bonds. Besides, 1 Si, 1 Ba and 3 O move by 0.7 to 2.5 Å.", "The crystal's gap in r²SCAN is 5.32 eV, and the swap leaves 4.0 electrons in it, about 0.3 eV above the valence band. Further filled levels lie up to about 0.1 eV above the valence band.", "A learned potential (PET-OMat) gave DFT its first guesses, and found no other low minimum by pushing the atoms around this pair, leaving aside any in which it goes back. Also relaxed: Ba–Si4 (3.72 Å), 0.81 eV higher. Further pairs were relaxed only with that potential, which puts Ba–Si4 (4.21 Å), Ba–Si1 (3.77 Å), Ba–Si4 (4.17 Å) and 2 more higher, though it can misrank them.", "The remaining notes are on the crystal's structure and ground state.", "The crystal's relaxation began in space group P3 with 42 atoms in the primitive cell, and ended within 0.03 Å of the higher symmetry of space group P321.", "Another structure of this formula, one from the Materials Project in space group P-6c2, lies 21 meV per atom below the crystal."]}, "run_times": {"this_property": ["The learned potential PET-OMat, relaxations of a supercell with an antisite pair (126 atoms, 7 defect positions): 6.3 min on 16 vCPUs (AMD EPYC).", "r²SCAN relaxation in a fixed cell, 3 runs (126 atoms, 9 k-points): from 85 s (7 steps) to 1.7 min (8 steps) on 16 vCPUs (AMD EPYC), summing to 4.6 min.", "r²SCAN single point, 7 runs: from 14 s (42 atoms, 27 k-points) to 2.4 min (126 atoms, 9 k-points, spin-polarised) on 16 vCPUs (AMD EPYC), summing to 9.1 min.", "Together these used 5.3 vCPU-hours.", "Its runs, timed or not, include those on the perfect crystal."]}}